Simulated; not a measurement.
{"formula": "BaUO4", "space_group": "Pbcm", "property": "relaxed structure and formation energy", "method": {"name": "r²SCAN", "program": "dft", "known_error": "On compounds of Pa to Cm in our tests, with or without rVV10, it missed over 50 measured formation enthalpies by 0.07 to 0.08 eV per atom and 147 volumes by 2.2% on average."}, "notes": ["A learned potential took the relaxation's first steps, and DFT finished it. No distortion of lower symmetry was looked for, except any that an order of spins or orbitals brings, so the crystal may be unstable against one.", "The values with spin–orbit coupling rest on a further run, with no atom moved. All the others leave it out. With Pa to Cm we haven't tested the coupling's effect on the formation energy against measurement, and it can differ much between functionals and between programs.", "The hull is built from a list of measured and predicted phases of these elements, in the same method. Most of those were relaxed by a learned potential and then loosely by DFT, which in a few left the potential's cell as it was.", "In our tests the cohesive energies of Th to Cm missed by up to 1 eV per atom.", "A label such as O1 counts that element's sites, in the structure's order.", "The formation energy is relative to bcc Ba, α-U and O₂ molecules.", "Uranium has no stable isotope, so this crystal is radioactive.", "Where empty 5f levels set the gap, that in r²SCAN can be far narrower than a hybrid functional's, and we haven't tested it against measurement.", "With spin–orbit coupling a gap in r²SCAN is usually too narrow, so it needn't be nearer the real one than the gap without."], "structure": {"cell": {"a": 5.795, "b": 8.146, "c": 8.249}, "sites": [["Ba", "4d", 0.4798, 0.1963, 0.25], ["U", "4a", 0, 0, 0], ["O", "4c", 0.1497, 0.25, 0], ["O", "4d", 0.1205, 0.527, 0.25], ["O", "8e", 0.2944, 0.5756, 0.5697]], "relaxed_in": "r²SCAN", "before_relaxation": {"source": "a calculated one from the Materials Project", "space_group": "Pbcm", "cell": {"a": 5.833, "b": 8.152, "c": 8.242}, "sites": [["Ba", "4d", 0.481, 0.1947, 0.25], ["U", "4a", 0, 0, 0], ["O", "4c", 0.1459, 0.25, 0], ["O", "4d", 0.1163, 0.5265, 0.25], ["O", "8e", 0.2951, 0.5752, 0.5685]]}}, "values": {"formation_energy_eV_per_atom": -3.445, "energy_above_hull_meV_per_atom": 0, "cohesive_energy_eV_per_atom": 6.59, "band_gap_eV": 2.37, "gap_is_direct": true, "least_direct_gap_eV": 2.37, "density_g_per_cm3": 7.49, "volume_Å3_per_atom": 16.23, "magnetic_order": "none", "formation_energy_with_spin_orbit_eV_per_atom": -3.482, "band_gap_with_spin_orbit_eV": 1.87, "least_direct_gap_with_spin_orbit_eV": 1.87, "dimensions_of_bonding": 3, "is_polar": false, "nearest_neighbours_Å": {"U–O": 1.9, "Ba–O": 2.7}, "neighbours": {"Ba": "10 O at 2.70 to 3.40 Å [1 more O at 3.74 Å]", "U": "6 O (2 at 1.90, 2 at 2.19 and 2 at 2.21 Å, the nearest two 180° apart) [UO₆ octahedron, uneven bonds, angles 87 to 93°]", "O1": "2 U at 2.21 Å (134° apart) and 2 Ba at 2.85 Å", "O2": "2 U at 2.19 Å (141° apart) and 2 Ba at 2.70 and 3.40 Å", "O3": "1 U at 1.90 Å and 3 Ba (1 at 2.72, 1 at 2.88 and 1 at 3.10 Å)"}, "shortest_distances_of_other_pairs_Å": {"Ba–U": 3.81}, "lowest_mixture_of_other_formulas": [{"formula": "BaU2O7", "space_group": "I4_1/amd", "share_of_atoms": 0.556, "formation_energy_eV_per_atom": -3.376, "structure_is_from": "the Materials Project"}, {"formula": "Ba2UO5", "space_group": "C2/c", "share_of_atoms": 0.444, "formation_energy_eV_per_atom": -3.374, "structure_is_from": "Alexandria"}], "energy_above_that_mixture_meV_per_atom": -70}, "measured": ["The measured enthalpy of formation is −3.444 eV per atom, taken here to be of the form with space group Pbcm (quoted by Guo et al., Dalton Transactions, 2016).", "A measured enthalpy of formation is usually for about 298 K, and from the elements in their standard states. It includes zero-point motion and the heat that the compound and its elements take up from 0 K, which a calculated formation energy leaves out.", "Measured: density 7.56 g/cm³ (orthorhombic, 298 K).", "Measured: formation enthalpy -1988.2 kJ/mol (298 K).", "Measured: formation enthalpy -1988 kJ/mol."], "notes_on_the_results": {"notes": ["Through its 10 O, Ba shares faces with 4 Ba, edges with 2 Ba and 6 U, and corners with 2 U. Through its 6 O, U shares edges with 6 Ba, and corners with 2 Ba and 4 U (U–O–U 134 to 141°).", "Learned potentials relaxed some other structures of this formula and put them higher, and DFT didn't calculate them. The nearest are in space groups R-3m and Cmmm, and are estimated to lie about 80 and 145 meV per atom higher.", "The relaxed crystal is itself among the listed phases, one from the Materials Project, and the Materials Project or the COD lists a sample in its space group.", "No moments survive from a start with parallel spins.", "The band gap is direct, at the zone-boundary point k = (0.5, 0, 0). Here k is in the reciprocal axes of the conventional cell."]}, "run_times": {"relaxation_and_ground_state": ["r²SCAN single point, 2 runs (24 atoms): 23 s (16 k-points) and 52 s (24 k-points, spin-polarised) on 4 vCPUs (AMD EPYC).", "r²SCAN single point (24 atoms, 120 k-points): 22 s on 16 vCPUs (AMD EPYC).", "r²SCAN relaxation (24 atoms, 24 k-points, 8 steps): 48 s on 16 vCPUs (AMD EPYC).", "r²SCAN single point with band energies, 2 runs (24 atoms, 24 k-points): 13 s (bands at 21 k-points) and 25 s (bands at 93 k-points) on 16 vCPUs (AMD EPYC).", "r²SCAN+SOC single point with band energies, 2 runs (24 atoms, 16 k-points): 1.9 min (bands at 12 k-points) and 12 min (with a search for the band edges over many further k-points) on 16 vCPUs (AMD EPYC).", "Together these used 4.2 vCPU-hours."]}}